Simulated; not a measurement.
{"formula": "Na2Cr(CO3)(SO4)", "space_group": "P2_1/m", "property": "orbital make-up of the electronic states", "method": {"name": "r²SCAN+U (U = 1 eV on Cr), with Löwdin's projections of the states", "program": "our DFT code", "known_error": "In our tests on eleven compounds of Cr to Ni, VASP's U, which acts on other orbitals than our DFT code's, gave the d states 1 to 9 points more of the valence edge, in one made the lowest empty state another band's, and moved the d states' centre up by up to 0.4 eV and the anion's p down by up to 0.6 in the five where those were compared, while another choice of orbitals often changes a share by 10 to 60% of itself."}, "notes": ["Our DFT code projects the states on free atoms' orbitals, made orthogonal by Löwdin's method, and our own script averages over energy, so counts and shares are approximate.", "A shell's centre is the mean energy of the middle 80% of its filled states, over all its element's atoms, and its marks are the means around their 10% and 90% points. Its count includes its share of the bonds, so a formally empty shell has one too.", "What a shell has below the lowest energy that is counted, as in the 2s bands of N, O and F, is left out, so its count can be short.", "Energies are from the valence-band top, and states are counted down to −12 eV. A shell may have gaps between its marks, so its centre is a mean and needn't be a level. Weight in a distant band can pull a mark far out, and the centre too.", "The U lowers the filled states of the shell that it acts on and raises the empty ones, so these figures depend on its size.", "The shares of the highest filled and the lowest empty state are means over any states that are degenerate with them. Those within 0.3 eV can differ, since a flatter band nearby can outweigh that state.", "The rest of the states lies in shells that aren't named, such as most elements' outer s, or in no orbital, as between the atoms. Most metals' empty p shells aren't projected on, so their neighbours' counts and shares take in part of that weight.", "The remaining notes are on the crystal's structure and ground state.", "In our tests on oxides, the gap in r²SCAN with a U missed measured ones by 0.5 eV on average, and was about as often too wide as too narrow.", "r²SCAN+U can choose the wrong magnetic order, or give one to a crystal that really has none."], "caution": "The crystal's structure or ground state is in some doubt; see the notes after the results.", "structure": {"cell": {"a": 5.072, "b": 7.211, "c": 8.689, "beta": 91.74}, "sites": [["Na", "4f", 0.2396, -0.0014, 0.2858], ["Cr", "2e", 0.7826, 0.25, 0.1346], ["C", "2e", 0.7223, 0.25, 0.4128], ["S", "2e", 0.2779, 0.25, 0.8992], ["O", "2e", 0.1628, 0.25, 0.0559], ["O", "2e", 0.5251, 0.25, 0.3116], ["O", "2e", 0.5737, 0.25, 0.9232], ["O", "2e", 0.6918, 0.25, 0.5546], ["O", "2e", 0.9524, 0.25, 0.3495], ["O", "4f", 0.1969, 0.0822, 0.8153]], "relaxed_in": "r²SCAN+U (U = 1 eV on Cr)", "starting_structure": "a calculated one from the Materials Project"}, "values": {"filled_shells": {"Cr 3d": {"electrons_per_atom": 4.4, "centre_eV": -1.61, "lower_mark_eV": -5.8, "upper_mark_eV": 0.0}, "C 2p": {"electrons_per_atom": 1.4, "centre_eV": -7.91, "lower_mark_eV": -8.5, "upper_mark_eV": -7.3}, "S 3p": {"electrons_per_atom": 1.2, "centre_eV": -9.08, "lower_mark_eV": -9.7, "upper_mark_eV": -6.6}, "O 2p": {"electrons_per_atom": 4.8, "centre_eV": -5.51, "lower_mark_eV": -9.3, "upper_mark_eV": -3.2}}, "shares_within_0.3_eV_of_the_valence_band_top_percent": {"Cr 3d": 78, "O 2p": 13, "S 3p": 1, "the rest": 8}, "shares_within_0.3_eV_of_the_conduction_band_bottom_percent": {"Cr 3d": 73, "O 2p": 18, "S 3p": 1, "the rest": 8}, "shares_of_the_highest_filled_state_percent": {"Cr 3d": 77, "O 2p": 14, "the rest": 8}, "shares_of_the_lowest_empty_state_percent": {"Cr 3d": 73, "O 2p": 18, "S 3p": 1, "the rest": 8}}, "ground_state": {"method": "r²SCAN+U", "program": "our DFT code", "energy_above_hull_meV_per_atom": 136, "magnetic_order": "antiferromagnetic"}, "notes_on_the_results": {"notes": ["The remaining notes are on the crystal's structure and ground state.", "The electrons with a U may settle in several states, and this is the lowest that a search found in this cell."]}, "run_times": {"this_property": ["Our DFT code, r²SCAN+U single point with density of states (48 atoms, 3×3×3 k-mesh, 7×7×7 k-mesh for the density of states, spin-polarised): 10 min on 16 vCPUs (Intel Xeon)."]}}